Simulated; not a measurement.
{"formula": "Li2C6H4O8S2·2H2O", "space_group": "P-1", "property": "point defect", "of": {"defect": "F on O's site", "site": ["O", "2i", 0.11, 0.8623, 0.6471]}, "method": {"name": "r²SCAN+rVV10 supercell at one k-point, searched from several starting structures in PBEsol, corrected for its size, and set against HSE06's band edges", "program": "VASP 6.6.1, with our DFT code for the band edges and the permittivity, and pydefect 0.10.1 for the correction"}, "notes": ["Only the nearest neighbours are listed, so longer bonds may be left out.", "The remaining notes are on the crystal's structure and ground state.", "The gap in r²SCAN+rVV10 is typically 20 to 30% too narrow, by our tests."], "caution": "Some of these results are doubtful; see the notes after them.", "values": {"stable_charges": null, "transition_levels": null, "formation_energy_with_fermi_level_at_valence_band_top_eV": null, "formation_energy_with_fermi_level_in_mid_gap_eV": null}, "structure": {"cell": {"a": 4.686, "b": 7.057, "c": 8.341, "alpha": 92.62, "beta": 95.51, "gamma": 101.29}, "sites": [["Li", "2i", 0.1804, 0.3529, 0.4726], ["H", "2i", 0.0032, 0.0753, 0.2818], ["H", "2i", 0.2344, 0.9757, 0.6078], ["H", "2i", 0.3348, 0.8078, 0.9541], ["H", "2i", 0.3718, 0.7324, 0.6853], ["C", "2i", 0.4065, 0.6729, 0.9729], ["C", "2i", 0.4048, 0.5984, 0.1241], ["C", "2i", 0.5022, 0.5744, 0.8471], ["O", "2i", 0.11, 0.8623, 0.6471], ["O", "2i", 0.0796, 0.5903, 0.3586], ["O", "2i", 0.1892, 0.8893, 0.2162], ["O", "2i", 0.4387, 0.2068, 0.5987], ["O", "2i", 0.5074, 0.641, 0.6972], ["S", "2i", 0.298, 0.7291, 0.2853]], "relaxed_in": "r²SCAN+rVV10", "starting_structure": "a measured one from the Crystallography Open Database"}, "ground_state": {"method": "r²SCAN+rVV10", "program": "our DFT code", "energy_above_hull_meV_per_atom": 126, "magnetic_order": "none"}, "notes_on_the_results": {"notes": ["Charges from +1 to −1 were calculated, in a supercell of 112 atoms whose images lie 10.6 Å apart. There, at one mean-value k-point, away from Γ, VASP relaxed 14 defect structures with PBEsol, and then, with r²SCAN+rVV10, the best at each charge that the defect held. A relaxation stops, often at its first step in the second functional, once it is predicted to gain under 4 meV more in the first or 8 meV in the second, and that gain is counted. One that runs out of steps may have up to 50 meV left. The size correction (after Kumagai and Oba) uses a static permittivity of 4.0 to 4.9 by axis. Of three sites it is on the one that is lowest at a charge of +1, by 0.62 and 0.68 eV in PBEsol. Its other charges were started only there, and on another site its levels may differ. Of the five sites that O has, only three were calculated.", "The band edges are HSE06's, by our DFT code, 4.2 eV apart. Aligned by the mean electrostatic potential, HSE06's valence-band top lies 0.47 eV below r²SCAN+rVV10's, and its conduction-band bottom 0.36 eV above r²SCAN+rVV10's, whose gap is 3.36 eV with the supercell's settings. Unless it is said below, a deep level stays put while those edges move, so its depth changes by that edge's shift.", "The defect's levels aren't settled, since at a charge of −1 a run didn't finish or didn't settle.", "The study goes on without counting those runs of the defect, so none of the numbers below is settled. As the Fermi level rises through the gap, the defect's charge goes from +1 to −1. (+1/−1) isn't settled: at a charge of 0, the search for a trapped electron found only one that has at most a quarter of its orbital on any one atom, and whose depth this method can't give. Such a carrier can still be a small polaron that one atom shares with its neighbours. By r²SCAN or r²SCAN+rVV10, with the self-interaction taken out, most that we examined had over two thirds of their orbital on seven atoms. Whatever that state's energy, the charges +1 and −1 cross 2.15 eV above the valence-band top and 2.03 eV below the conduction-band bottom, so the donor level is at least that deep. The charge of −1 may not be stable at all, since the state at a charge of 0 may lie lower.", "At a charge of +1, it has 2 H at 1.26 to 1.40 Å, where O had 2 H at 0.98 Å, and lies 0.3 Å off the site, and 2 H atoms have moved 0.6 to 0.7 Å away from the defect's site. At a charge of −1, it has 1 H at 1.15 Å, where O had 2 H at 0.98 Å (of which 2 H are now 2.29 to 2.95 Å away), and lies 0.4 Å off the site, and 2 H atoms have moved 2.3 Å off their sites.", "Formation energy, not settled: 2.00 eV with the Fermi level in mid-gap (−0.09 eV at the valence-band top and 0.04 eV at the conduction-band bottom), with chemical potentials, counted from the elements at 0 K, of −3.27 eV for F and −2.08 eV for O, in equilibrium with elemental C, elemental S, solid CO₂ from the Materials Project, solid H₂O from the Materials Project, solid Li₂SO₄·H₂O from the Materials Project and solid LiF from the Materials Project. By these energies the crystal can't form from H₂ and O₂ at 1000 K and 1 bar (−0.71 eV for H and −1.10 eV for O), so, of the growths that its competing phases allow, the one that needs the least of those gases is taken, whether or not it is the best. Where the energy is below zero, the defect would form until it had moved the Fermi level. These energies put the crystal 126 meV per atom above its competing phases of other formulas, so it is taken as level with them, which narrows the chemical potentials' range or fixes them.", "At a charge of −1 at least one starting structure didn't settle, or rearranged the whole cell, and is left out.", "These further numbers aren't settled. A state at a charge of 0 isn't counted, since a carrier might trap itself more deeply. If it is counted, then by r²SCAN+rVV10's own states, at +1, 0 and −1, the metastable (+1/0) lies 0.75 eV below the conduction-band bottom. A carrier in a wide orbital is counted from its band edge there, and moves with it from r²SCAN to HSE06. The energy of an electron in a wide orbital depends on the cell. At its one k-point, the perfect crystal's lowest empty level lies 0.06 eV above the conduction-band bottom. At a charge of 0 the search for a trapped electron found one that is bound by 1.91 eV, but only 22% of it lies on its leading atom. The distortion that traps the electron costs 0.86 eV, so that its light would peak at 1.42 eV."], "on_the_method": {"known_error": "Twenty donors' levels were 0.15 eV from measured ones on average, but the seven deeper than 0.1 eV were 0.4 off and the worst 1.4; formation energies were 0.5 eV off for Schottky and Frenkel pairs, nearly all in halides, and a like calculation of neutral oxygen vacancies was 0.8 eV off."}}, "run_times": {"this_property": ["Our DFT code, r²SCAN single point, 2 runs (28 atoms): 6 s (40 k-points) and 15 s (160 k-points) on 16 vCPUs (AMD EPYC).", "Our DFT code, r²SCAN single point with band energies, 2 runs (28 atoms, 40 k-points): 10 s (bands at 23 k-points) and 15 s (bands at 141 k-points) on 16 vCPUs (AMD EPYC).", "Our DFT code, HSE06 single point with band energies (28 atoms, 24 k-points, bands at 2 k-points): 47 s on 16 vCPUs (AMD EPYC).", "Our DFT code, r²SCAN single point with band energies (28 atoms, 72 k-points, bands at 4 k-points): 14 s on 16 vCPUs (Intel Xeon).", "Our DFT code, r²SCAN DFPT Γ-point phonons, permittivity and Born charges with their ground state (28 atoms, 40 k-points, further k-points of its own for the field's response): 99 s on 16 vCPUs (Intel Xeon).", "pydefect, finite-size charge corrections, 23 runs: 2 to 5 s each on 4 vCPUs, summing to 57 s.", "Its runs, timed or not, include those on the perfect crystal, and any on an element, but not those behind its hull of competing phases."]}}